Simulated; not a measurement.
{"formula": "MgF2", "space_group": "Pa-3", "property": "effective masses", "method": {"name": "r²SCAN without spin–orbit coupling or phonons, as the bare bands' conductivity masses, averaged over each edge's carriers at 300 K", "program": "The DFT code and BoltzTraP2 26.3.1", "known_error": "We have no test on bands as narrow as its holes', whose masses depend strongly on the functional, and whose real carriers often hop as small polarons, while in our tests the electrons' masses of 12 semiconductors were 8% off HSE06's."}, "notes": ["The distance to the next band is the least at one k-point, among the states within 0.1 eV of the edge.", "The remaining notes are on the crystal's structure and ground state.", "A real form can lie above another if it is made at high pressure or temperature. DFT can also misrank two forms, as r²SCAN puts rutile above anatase, and hcp Co above bcc.", "The gap of a halide in r²SCAN is typically 25 to 35% too narrow, by our tests."], "values": {"electron_mass_mₑ": 0.52, "electron_density_of_states_mass_mₑ": 0.51, "effective_density_of_conduction_states_at_300_K_per_cm3": 9.3e+18, "conduction_bottom_at": "Γ", "distance_to_the_next_conduction_band_eV": "over 5", "hole_mass_mₑ": 6.7, "hole_density_of_states_mass_mₑ": 14, "effective_density_of_valence_states_at_300_K_per_cm3": 1.3e+21, "valence_top_at": "Γ", "distance_to_the_next_valence_band_eV": 0.0}, "structure": {"cell": {"a": 4.936}, "sites": [["Mg", "4a", 0, 0, 0], ["F", "8c", 0.341, 0.341, 0.341]], "relaxed_in": "r²SCAN", "starting_structure": "a calculated one from the Materials Project"}, "ground_state": {"method": "r²SCAN", "program": "dft", "energy_above_hull_meV_per_atom": 57, "magnetic_order": "none"}, "notes_on_the_results": {"notes": ["Electrons, whose edge lies at Γ: 0.52 mₑ in all directions. Their density-of-states mass, with all bands and valleys, is 0.51 mₑ. At the edge's own wavevector, the next band lies 5.80 eV higher. Among the states within 0.1 eV of the edge, that vertical distance falls to about 5.37 eV.", "Three bands meet at the valence top.", "The remaining notes are on the crystal's structure and ground state.", "The crystal lies 57 meV per atom above another structure of this formula, one from the Materials Project in space group P4_2/mnm."]}, "run_times": {"this_property": ["r²SCAN single point with band energies, 3 runs (12 atoms, 5×5×5 k-mesh): from 4 s (bands at 39 k-points) to 7 s (bands at 35 k-points) on 4 vCPUs (AMD EPYC), summing to 17 s.", "r²SCAN single point with band energies, 2 runs (12 atoms, 5×5×5 k-mesh, bands at 320 k-points): 7 to 9 s each on 16 vCPUs (AMD EPYC).", "BoltzTraP2, band interpolation and Boltzmann transport (12 atoms, 5 bands, 156 irreducible k-points): 4 s on 4 vCPUs (AMD EPYC).", "Together these used 5.7 vCPU-minutes."]}}